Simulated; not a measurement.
{"formula": "Ba3Ge6O12N2", "space_group": "P-3", "property": "spin–orbit splittings at the band edges", "method": {"name": "r²SCAN with spin–orbit coupling", "program": "dft", "known_error": "In our tests on 11 semiconductors with no atom heavier than tellurium, r²SCAN's split-off energies were typically 5% under the measured ones (in Carrier and Wei, arXiv:cond-mat/0403409), while its gaps are usually too narrow, and its spin splittings have had only one test against measurement (Sakano et al., arXiv:1205.3005)."}, "notes": ["The bands, and so the gap, were made self-consistent with spin–orbit coupling, with no atom moved.", "The crystal has an inversion, which with time reversal keeps every level twofold, so no band's spins are split.", "The remaining notes are on the crystal's structure and ground state.", "The gap in r²SCAN is typically 20 to 30% too narrow, by our tests."], "structure": {"cell": {"a": 7.774, "c": 6.648}, "sites": [["Ba", "1a", 0, 0, 0], ["Ba", "2d", "1/3", "2/3", 0.1062], ["Ge", "6g", 0.1624, 0.4035, 0.6176], ["O", "6g", 0.0218, 0.3168, 0.3913], ["O", "6g", 0.0469, 0.3571, 0.8454], ["N", "2d", "1/3", "2/3", 0.5621]], "relaxed_in": "r²SCAN", "starting_structure": "a guess, made by putting other elements into another crystal's structure, and relaxing or resizing it with learned potentials"}, "values": {"r²SCAN_gap_without_the_coupling_eV": 3.89, "r²SCAN_gap_with_the_coupling_eV": 3.89, "valence_top_at": "A", "conduction_bottom_at": "Γ", "valence_spin_splitting_meV": 0, "valence_spin_splitting_coefficient_α_eV_Å": 0, "conduction_spin_splitting_meV": 0, "conduction_spin_splitting_coefficient_α_eV_Å": 0}, "ground_state": {"method": "r²SCAN", "program": "dft", "energy_above_hull_meV_per_atom": 0, "magnetic_order": "none"}, "notes_on_the_results": {"notes": ["Without the coupling, neither edge is a threefold level that lies clear of the other bands, so no split-off energy is given."]}, "run_times": {"this_property": ["r²SCAN+SOC single point with band energies (23 atoms, 36 k-points, with a search for the band edges over many further k-points): 22 s on 16 vCPUs (AMD EPYC)."]}}